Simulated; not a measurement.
{"material": "monolayer MoSSe (Se side down) on Ni(100)", "family": "contacts to monolayer semiconductors", "design": {"channel": "Se-down-MoSSe", "contact": "Ni", "face": "(100)"}, "system": "monolayer MoSSe (Se side down) on Ni(100)", "channel": "MoSSe (Se side down)", "contact": "Ni", "contact_structure": "fcc", "contact_face": "(100)", "method": "One unstrained sheet on a slab of the contact, relaxed in r²SCAN+rVV10 by our DFT code, with 0.1 eV of Gaussian smearing, from a structure that the learned potential PET-MAD had chosen and relaxed. The free sheet's HSE06 band edges, with spin–orbit shifts from r²SCAN in VASP, are placed by the electrostatic potential at the sheet's innermost atoms. The values are the cells' weighted mean.", "check_against_measurements": {"summary": "Against published spectra of 18 monolayers on clean conductors (such as those of Bruix et al.), hole barriers were 0.20 eV off (root mean square, and 0.64 at worst), and the change from one channel to another 0.13 eV off, while three monolayer transistors' electron barriers (Xing et al. and Liu et al.) were 0.16 to 0.63 eV under the calculated ones. The change from one contact to another is much less sure: in those spectra it was 0.23 eV off, no better than predicting no change (0.20), and in devices, mostly of thicker flakes that were calculated as one sheet, it was 0.34 eV off against 0.42, a gain that rests on one laboratory's series, with only 5 of 14 large calculated changes measured at half their size or more. One more measured contact gave no result, as its relaxation didn't settle. A later comparison, with one spectrum each of MoSSe, WSSe, PtTe₂, phosphorene, arsenene and PbI₂ (such as that of Sakano et al.), was worse: their hole barriers were 0.38 eV off (0.73 for phosphorene), and a change of channel 0.41 eV, against 0.73 for predicting none. Beyond those, only the dichalcogenides of Mo and W, PtSe₂, InSe and GaSe were compared. The other properties, the metallic compounds and most of the other contacts weren't.", "properties": {"electron barrier": {"bar": "missed, with an error of 0.23 eV in a change of contact in spectra, against 0.20 for predicting no change, though it met the bar in devices and, over all the spectra, for a change of channel", "least_change_taken_as_resolved": "0.45 eV"}, "hole barrier": {"bar": "missed, with an error of 0.23 eV in a change of contact in spectra, against 0.20 for predicting no change, though it met the bar in devices and, over all the spectra, for a change of channel", "least_change_taken_as_resolved": "0.45 eV"}}, "failed": {"a barrier's change between two contacts, against spectra": "an error in a change of 0.23 eV, against a bar of 0.40 and 0.20 for predicting no change, though it beat that against devices"}}, "limits": "This is an ideal, clean and static contact to an undoped sheet, unlike a metal that is evaporated straight onto one. The free sheet's edges are moved rigidly, which leaves out the contact's screening of the gap and the mixing of their states. Barriers read from transistors can be far lower. Only pure Fe, Co and Ni have spin, and no charge density wave is looked for, though a contact's free top layer can relax into one. The sheet can shift one thin slab's work function by up to about 0.3 eV.", "notes": ["its edges are moved with the potential at its middle, so once carriers enter a band that lies on one side, the barriers can be off by about 0.3 eV"], "caution": "Some of these results are doubtful; see the notes after them.", "definitions": "The electron barrier is the sheet's conduction edge less the Fermi level, and the hole barrier the Fermi level less its valence edge. The spacing is between the two facing planes of atoms. The work of separation parts the two without letting either relax.", "free_sheet": {"structure": "Janus 2H", "lattice_A": [3.237, 3.237], "ionisation_energy_eV": 5.588, "electron_affinity_eV": 3.641}, "values": {"electron_barrier_eV": 0.936, "hole_barrier_eV": 1.011, "work_function_of_slab_underside_eV": 5.05, "vacuum_level_change_on_adding_sheet_eV": 0.192, "rigid_work_of_separation_J_per_m2": 1.436, "spacing_between_outer_planes_A": 2.174}, "cells": [{"contact_thickness": "5 planes", "contact_strains": [0.0229, -0.0157], "area_A2": 90.72, "weight": 0.5, "values": {"electron_barrier_eV": 0.93, "hole_barrier_eV": 1.017, "work_function_of_slab_underside_eV": 5.055, "vacuum_level_change_on_adding_sheet_eV": 0.178, "rigid_work_of_separation_J_per_m2": 1.421, "spacing_between_outer_planes_A": 2.176}, "largest_force_eV_per_A": 0.022, "structure_from_learned_potential": {"cell_A": [[0.0, 5.606, 0.0], [-16.183, 0.0, 0.0], [0.0, 0.0, 26.257]], "symbols": ["Mo", "S", "Se", "Mo", "S", "Se", "Mo", "S", "Se", "Mo", "S", "Se", "Mo", "S", "Se", "Mo", "S", "Se", "Mo", "S", "Se", "Mo", "S", "Se", "Mo", "S", "Se", "Mo", "S", "Se", "Ni", "Ni", "Ni", "Ni", "Ni", "Ni", "Ni", "Ni", "Ni", "Ni", "Ni", "Ni", "Ni", "Ni", "Ni", "Ni", "Ni", "Ni", "Ni", "Ni", "Ni", "Ni", "Ni", "Ni", "Ni", "Ni", "Ni", "Ni", "Ni", "Ni", "Ni", "Ni", "Ni", "Ni", "Ni", "Ni", "Ni", "Ni", "Ni", "Ni", "Ni", "Ni", "Ni", "Ni", "Ni", "Ni", "Ni", "Ni", "Ni", "Ni", "Ni", "Ni", "Ni", "Ni", "Ni", "Ni", "Ni", "Ni", "Ni", "Ni", "Ni", "Ni", "Ni", "Ni", "Ni", "Ni", "Ni", "Ni", "Ni", "Ni", "Ni", "Ni", "Ni", "Ni", "Ni"], "positions_A": [[-21.73, 4.836, 17.694], [-21.691, 6.696, 19.222], [-21.748, 6.704, 15.94], [-23.33, 7.632, 17.727], [-23.322, 9.503, 19.253], [-23.351, 9.505, 16.022], [-18.473, 4.823, 17.591], [-18.438, 6.69, 19.115], [-18.535, 6.701, 15.897], [-20.111, 7.621, 17.651], [-20.059, 9.502, 19.167], [-20.151, 9.489, 15.974], [-15.25, 4.821, 17.567], [-15.26, 6.692, 19.083], [-15.226, 6.673, 15.836], [-16.857, 7.634, 17.55], [-16.853, 9.484, 19.076], [-16.869, 9.506, 15.732], [-12.001, 4.842, 17.649], [-12.051, 6.702, 19.174], [-11.935, 6.722, 15.9], [-13.616, 7.632, 17.604], [-13.655, 9.503, 19.121], [-13.607, 9.496, 15.902], [-8.772, 4.829, 17.738], [-8.781, 6.71, 19.257], [-8.765, 6.694, 16.068], [-10.394, 7.641, 17.706], [-10.431, 9.512, 19.226], [-10.337, 9.514, 15.988], [-2.15, 4.488, 13.799], [-1.08, 2.248, 13.829], [0.0, 0.003, 13.817], [-4.312, 3.39, 13.786], [-3.225, 1.125, 13.772], [-7.537, 4.466, 13.818], [-6.461, 2.242, 13.829], [-5.388, 0.028, 13.803], [-9.727, 3.369, 13.816], [-8.636, 1.113, 13.826], [-12.949, 4.459, 13.77], [-11.874, 2.206, 13.793], [-10.809, -0.017, 13.83], [-15.097, 3.364, 13.813], [-14.033, 1.11, 13.784], [-1.605, 0.566, 12.089], [-0.532, 3.926, 12.099], [-15.652, 1.685, 12.095], [-3.772, 5.059, 12.093], [-2.691, 2.811, 12.085], [-7.02, 0.56, 12.11], [-5.932, 3.932, 12.102], [-4.849, 1.7, 12.102], [-9.169, 5.042, 12.117], [-8.095, 2.798, 12.121], [-12.413, 0.541, 12.099], [-11.33, 3.91, 12.099], [-10.243, 1.673, 12.104], [-14.573, 5.04, 12.081], [-13.491, 2.787, 12.087], [-1.079, 2.242, 10.379], [0.0, 0.0, 10.379], [-15.104, 3.364, 10.379], [-3.237, 1.121, 10.379], [-2.158, 4.485, 10.379], [-6.473, 2.242, 10.379], [-5.394, 0.0, 10.379], [-4.316, 3.364, 10.379], [-8.631, 1.121, 10.379], [-7.552, 4.485, 10.379], [-11.868, 2.242, 10.379], [-10.789, 0.0, 10.379], [-9.71, 3.364, 10.379], [-14.026, 1.121, 10.379], [-12.947, 4.485, 10.379], [-0.539, 3.924, 8.659], [-15.644, 1.682, 8.659], [-14.565, 5.046, 8.659], [-2.697, 2.803, 8.659], [-1.618, 0.561, 8.659], [-5.934, 3.924, 8.659], [-4.855, 1.682, 8.659], [-3.776, 5.046, 8.659], [-8.092, 2.803, 8.659], [-7.013, 0.561, 8.659], [-11.328, 3.924, 8.659], [-10.249, 1.682, 8.659], [-9.17, 5.046, 8.659], [-13.486, 2.803, 8.659], [-12.407, 0.561, 8.659], [0.0, 0.0, 7.0], [-15.104, 3.364, 7.0], [-14.026, 1.121, 7.0], [-2.158, 4.485, 7.0], [-1.079, 2.242, 7.0], [-5.394, 0.0, 7.0], [-4.316, 3.364, 7.0], [-3.237, 1.121, 7.0], [-7.552, 4.485, 7.0], [-6.473, 2.242, 7.0], [-10.789, 0.0, 7.0], [-9.71, 3.364, 7.0], [-8.631, 1.121, 7.0], [-12.947, 4.485, 7.0], [-11.868, 2.242, 7.0]]}, "structure_after_dft": {"cell_A": [[0.0, 5.606, 0.0], [-16.183, 0.0, 0.0], [0.0, 0.0, 26.257]], "symbols": ["Mo", "S", "Se", "Mo", "S", "Se", "Mo", "S", "Se", "Mo", "S", "Se", "Mo", "S", "Se", "Mo", "S", "Se", "Mo", "S", "Se", "Mo", "S", "Se", "Mo", "S", "Se", "Mo", "S", "Se", "Ni", "Ni", "Ni", "Ni", "Ni", "Ni", "Ni", "Ni", "Ni", "Ni", "Ni", "Ni", "Ni", "Ni", "Ni", "Ni", "Ni", "Ni", "Ni", "Ni", "Ni", "Ni", "Ni", "Ni", "Ni", "Ni", "Ni", "Ni", "Ni", "Ni", "Ni", "Ni", "Ni", "Ni", "Ni", "Ni", "Ni", "Ni", "Ni", "Ni", "Ni", "Ni", "Ni", "Ni", "Ni", "Ni", "Ni", "Ni", "Ni", "Ni", "Ni", "Ni", "Ni", "Ni", "Ni", "Ni", "Ni", "Ni", "Ni", "Ni", "Ni", "Ni", "Ni", "Ni", "Ni", "Ni", "Ni", "Ni", "Ni", "Ni", "Ni", "Ni", "Ni", "Ni", "Ni"], "positions_A": [[-21.724, 4.821, 17.762], [-21.682, 6.687, 19.282], [-21.761, 6.677, 16.022], [-23.329, 7.629, 17.795], [-23.312, 9.498, 19.318], [-23.364, 9.511, 16.087], [-18.47, 4.81, 17.616], [-18.422, 6.675, 19.14], [-18.555, 6.695, 15.935], [-20.11, 7.606, 17.711], [-20.038, 9.492, 19.209], [-20.171, 9.46, 16.017], [-15.229, 4.824, 17.611], [-15.256, 6.693, 19.118], [-15.184, 6.676, 15.88], [-16.847, 7.623, 17.575], [-16.844, 9.475, 19.097], [-16.844, 9.507, 15.756], [-11.982, 4.853, 17.718], [-12.047, 6.712, 19.242], [-11.916, 6.741, 15.976], [-13.6, 7.644, 17.662], [-13.648, 9.513, 19.174], [-13.556, 9.524, 15.959], [-8.765, 4.832, 17.82], [-8.771, 6.713, 19.326], [-8.761, 6.695, 16.122], [-10.382, 7.646, 17.789], [-10.422, 9.519, 19.3], [-10.316, 9.503, 16.061], [-2.147, 4.486, 13.774], [-1.085, 2.255, 13.802], [-0.003, -0.0, 13.803], [-4.301, 3.396, 13.807], [-3.218, 1.132, 13.784], [-7.532, 4.474, 13.847], [-6.454, 2.251, 13.81], [-5.383, 0.037, 13.817], [-9.731, 3.375, 13.84], [-8.635, 1.117, 13.854], [-12.963, 4.452, 13.79], [-11.878, 2.209, 13.802], [-10.805, -0.006, 13.795], [-15.114, 3.362, 13.778], [-14.044, 1.103, 13.783], [-1.606, 0.573, 12.087], [-0.536, 3.928, 12.088], [-15.65, 1.678, 12.09], [-3.775, 5.065, 12.094], [-2.698, 2.816, 12.082], [-7.026, 0.558, 12.115], [-5.932, 3.937, 12.108], [-4.846, 1.704, 12.1], [-9.168, 5.045, 12.117], [-8.098, 2.798, 12.124], [-12.421, 0.538, 12.101], [-11.334, 3.906, 12.106], [-10.239, 1.677, 12.106], [-14.572, 5.034, 12.078], [-13.49, 2.783, 12.089], [-1.079, 2.242, 10.369], [0.0, 0.0, 10.369], [-15.104, 3.364, 10.369], [-3.237, 1.121, 10.369], [-2.158, 4.485, 10.369], [-6.473, 2.242, 10.369], [-5.394, 0.0, 10.369], [-4.316, 3.364, 10.369], [-8.631, 1.121, 10.369], [-7.552, 4.485, 10.369], [-11.868, 2.242, 10.369], [-10.789, 0.0, 10.369], [-9.71, 3.364, 10.369], [-14.026, 1.121, 10.369], [-12.947, 4.485, 10.369], [-0.539, 3.924, 8.62], [-15.644, 1.682, 8.62], [-14.565, 5.046, 8.62], [-2.697, 2.803, 8.62], [-1.618, 0.561, 8.62], [-5.934, 3.924, 8.62], [-4.855, 1.682, 8.62], [-3.776, 5.046, 8.62], [-8.092, 2.803, 8.62], [-7.013, 0.561, 8.62], [-11.328, 3.924, 8.62], [-10.249, 1.682, 8.62], [-9.17, 5.046, 8.62], [-13.486, 2.803, 8.62], [-12.407, 0.561, 8.62], [0.0, 0.0, 6.956], [-15.104, 3.364, 6.956], [-14.026, 1.121, 6.956], [-2.158, 4.485, 6.956], [-1.079, 2.242, 6.956], [-5.394, 0.0, 6.956], [-4.316, 3.364, 6.956], [-3.237, 1.121, 6.956], [-7.552, 4.485, 6.956], [-6.473, 2.242, 6.956], [-10.789, 0.0, 6.956], [-9.71, 3.364, 6.956], [-8.631, 1.121, 6.956], [-12.947, 4.485, 6.956], [-11.868, 2.242, 6.956]]}}, {"contact_thickness": "6 planes", "contact_strains": [0.0229, -0.0157], "area_A2": 90.72, "weight": 0.5, "values": {"electron_barrier_eV": 0.943, "hole_barrier_eV": 1.004, "work_function_of_slab_underside_eV": 5.044, "vacuum_level_change_on_adding_sheet_eV": 0.207, "rigid_work_of_separation_J_per_m2": 1.45, "spacing_between_outer_planes_A": 2.172}, "largest_force_eV_per_A": 0.022, "structure_from_learned_potential": {"cell_A": [[0.0, 5.606, 0.0], [-16.183, 0.0, 0.0], [0.0, 0.0, 27.983]], "symbols": ["Mo", "S", "Se", "Mo", "S", "Se", "Mo", "S", "Se", "Mo", "S", "Se", "Mo", "S", "Se", "Mo", "S", "Se", "Mo", "S", "Se", "Mo", "S", "Se", "Mo", "S", "Se", "Mo", "S", "Se", "Ni", "Ni", "Ni", "Ni", "Ni", "Ni", "Ni", "Ni", "Ni", "Ni", "Ni", "Ni", "Ni", "Ni", "Ni", "Ni", "Ni", "Ni", "Ni", "Ni", "Ni", "Ni", "Ni", "Ni", "Ni", "Ni", "Ni", "Ni", "Ni", "Ni", "Ni", "Ni", "Ni", "Ni", "Ni", "Ni", "Ni", "Ni", "Ni", "Ni", "Ni", "Ni", "Ni", "Ni", "Ni", "Ni", "Ni", "Ni", "Ni", "Ni", "Ni", "Ni", "Ni", "Ni", "Ni", "Ni", "Ni", "Ni", "Ni", "Ni", "Ni", "Ni", "Ni", "Ni", "Ni", "Ni", "Ni", "Ni", "Ni", "Ni", "Ni", "Ni", "Ni", "Ni", "Ni", "Ni", "Ni", "Ni", "Ni", "Ni", "Ni", "Ni", "Ni", "Ni", "Ni", "Ni", "Ni", "Ni", "Ni", "Ni"], "positions_A": [[-15.079, 0.358, 19.402], [-15.128, 2.217, 20.928], [-15.014, 2.234, 17.647], [-16.691, 3.146, 19.353], [-16.739, 5.02, 20.871], [-16.671, 5.018, 17.664], [-11.849, 0.339, 19.463], [-11.844, 2.22, 20.983], [-11.858, 2.204, 17.793], [-13.474, 3.148, 19.447], [-13.497, 5.022, 20.968], [-13.432, 5.021, 17.74], [-8.624, 0.35, 19.384], [-8.574, 2.211, 20.912], [-8.655, 2.217, 17.634], [-10.228, 3.145, 19.434], [-10.2, 5.016, 20.96], [-10.261, 5.017, 17.721], [-5.362, 0.346, 19.28], [-5.344, 2.205, 20.806], [-5.415, 2.225, 17.568], [-7.001, 3.14, 19.335], [-6.95, 5.019, 20.849], [-7.043, 5.007, 17.653], [-2.143, 0.339, 19.307], [-2.167, 2.213, 20.821], [-2.106, 2.19, 17.59], [-3.751, 3.153, 19.266], [-3.765, 5.004, 20.789], [-3.737, 5.023, 17.434], [-2.156, 4.477, 15.525], [-1.084, 2.231, 15.494], [-0.005, -0.028, 15.498], [-4.32, 3.354, 15.553], [-3.227, 1.117, 15.539], [-7.551, 4.507, 15.492], [-6.47, 2.242, 15.489], [-5.388, -0.004, 15.547], [-9.692, 3.371, 15.544], [-8.626, 1.149, 15.507], [-12.96, 4.5, 15.541], [-11.866, 2.239, 15.547], [-10.769, -0.012, 15.531], [-15.111, 3.332, 15.523], [-14.046, 1.115, 15.555], [-1.625, 0.551, 13.801], [-0.542, 3.908, 13.811], [-15.648, 1.664, 13.821], [-3.778, 5.042, 13.824], [-2.709, 2.801, 13.813], [-7.003, 0.571, 13.809], [-5.924, 3.929, 13.804], [-4.842, 1.678, 13.814], [-9.167, 5.056, 13.815], [-8.085, 2.821, 13.816], [-12.408, 0.564, 13.841], [-11.333, 3.924, 13.839], [-10.258, 1.686, 13.824], [-14.566, 5.034, 13.824], [-13.478, 2.801, 13.829], [-1.079, 2.242, 12.099], [0.0, 0.0, 12.099], [-15.104, 3.364, 12.099], [-3.237, 1.121, 12.099], [-2.158, 4.485, 12.099], [-6.473, 2.242, 12.099], [-5.394, 0.0, 12.099], [-4.316, 3.364, 12.099], [-8.631, 1.121, 12.099], [-7.552, 4.485, 12.099], [-11.868, 2.242, 12.099], [-10.789, 0.0, 12.099], [-9.71, 3.364, 12.099], [-14.026, 1.121, 12.099], [-12.947, 4.485, 12.099], [-0.539, 3.924, 10.379], [-15.644, 1.682, 10.379], [-14.565, 5.046, 10.379], [-2.697, 2.803, 10.379], [-1.618, 0.561, 10.379], [-5.934, 3.924, 10.379], [-4.855, 1.682, 10.379], [-3.776, 5.046, 10.379], [-8.092, 2.803, 10.379], [-7.013, 0.561, 10.379], [-11.328, 3.924, 10.379], [-10.249, 1.682, 10.379], [-9.17, 5.046, 10.379], [-13.486, 2.803, 10.379], [-12.407, 0.561, 10.379], [0.0, 0.0, 8.66], [-15.104, 3.364, 8.66], [-14.026, 1.121, 8.66], [-2.158, 4.485, 8.66], [-1.079, 2.242, 8.66], [-5.394, 0.0, 8.66], [-4.316, 3.364, 8.66], [-3.237, 1.121, 8.66], [-7.552, 4.485, 8.66], [-6.473, 2.242, 8.66], [-10.789, 0.0, 8.66], [-9.71, 3.364, 8.66], [-8.631, 1.121, 8.66], [-12.947, 4.485, 8.66], [-11.868, 2.242, 8.66], [-15.644, 1.682, 7.0], [-14.565, 5.046, 7.0], [-13.486, 2.803, 7.0], [-1.618, 0.561, 7.0], [-0.539, 3.924, 7.0], [-4.855, 1.682, 7.0], [-3.776, 5.046, 7.0], [-2.697, 2.803, 7.0], [-7.013, 0.561, 7.0], [-5.934, 3.924, 7.0], [-10.249, 1.682, 7.0], [-9.17, 5.046, 7.0], [-8.092, 2.803, 7.0], [-12.407, 0.561, 7.0], [-11.328, 3.924, 7.0]]}, "structure_after_dft": {"cell_A": [[0.0, 5.606, 0.0], [-16.183, 0.0, 0.0], [0.0, 0.0, 27.983]], "symbols": ["Mo", "S", "Se", "Mo", "S", "Se", "Mo", "S", "Se", "Mo", "S", "Se", "Mo", "S", "Se", "Mo", "S", "Se", "Mo", "S", "Se", "Mo", "S", "Se", "Mo", "S", "Se", "Mo", "S", "Se", "Ni", "Ni", "Ni", "Ni", "Ni", "Ni", "Ni", "Ni", "Ni", "Ni", "Ni", "Ni", "Ni", "Ni", "Ni", "Ni", "Ni", "Ni", "Ni", "Ni", "Ni", "Ni", "Ni", "Ni", "Ni", "Ni", "Ni", "Ni", "Ni", "Ni", "Ni", "Ni", "Ni", "Ni", "Ni", "Ni", "Ni", "Ni", "Ni", "Ni", "Ni", "Ni", "Ni", "Ni", "Ni", "Ni", "Ni", "Ni", "Ni", "Ni", "Ni", "Ni", "Ni", "Ni", "Ni", "Ni", "Ni", "Ni", "Ni", "Ni", "Ni", "Ni", "Ni", "Ni", "Ni", "Ni", "Ni", "Ni", "Ni", "Ni", "Ni", "Ni", "Ni", "Ni", "Ni", "Ni", "Ni", "Ni", "Ni", "Ni", "Ni", "Ni", "Ni", "Ni", "Ni", "Ni", "Ni", "Ni", "Ni", "Ni"], "positions_A": [[-15.077, 0.374, 19.471], [-15.136, 2.234, 20.996], [-15.015, 2.255, 17.727], [-16.692, 3.167, 19.416], [-16.748, 5.04, 20.928], [-16.643, 5.05, 17.717], [-11.86, 0.346, 19.541], [-11.849, 2.227, 21.048], [-11.875, 2.209, 17.846], [-13.478, 3.16, 19.529], [-13.503, 5.036, 21.04], [-13.429, 5.016, 17.806], [-8.635, 0.336, 19.453], [-8.58, 2.204, 20.97], [-8.682, 2.191, 17.714], [-10.241, 3.144, 19.5], [-10.208, 5.013, 21.022], [-10.291, 5.024, 17.79], [-5.376, 0.336, 19.302], [-5.34, 2.196, 20.831], [-5.442, 2.229, 17.609], [-7.016, 3.128, 19.391], [-6.944, 5.011, 20.891], [-7.082, 4.983, 17.699], [-2.138, 0.353, 19.355], [-2.178, 2.224, 20.861], [-2.072, 2.206, 17.634], [-3.751, 3.151, 19.293], [-3.772, 5.004, 20.811], [-3.721, 5.035, 17.459], [-2.169, 4.479, 15.495], [-1.097, 2.222, 15.504], [-0.017, -0.032, 15.522], [-4.322, 3.363, 15.547], [-3.232, 1.108, 15.512], [-7.539, 4.516, 15.512], [-6.46, 2.246, 15.494], [-5.384, -0.002, 15.512], [-9.686, 3.377, 15.527], [-8.618, 1.158, 15.527], [-12.962, 4.503, 15.57], [-11.862, 2.241, 15.576], [-10.762, -0.006, 15.562], [-15.111, 3.335, 15.532], [-14.04, 1.124, 15.53], [-1.619, 0.548, 13.798], [-0.542, 3.907, 13.815], [-15.654, 1.661, 13.827], [-3.779, 5.037, 13.812], [-2.706, 2.792, 13.812], [-7.007, 0.578, 13.812], [-5.929, 3.935, 13.804], [-4.844, 1.688, 13.81], [-9.166, 5.061, 13.825], [-8.083, 2.827, 13.818], [-12.406, 0.564, 13.844], [-11.335, 3.922, 13.846], [-10.261, 1.683, 13.832], [-14.567, 5.031, 13.834], [-13.475, 2.804, 13.832], [-1.079, 2.242, 12.095], [0.0, 0.0, 12.095], [-15.104, 3.364, 12.095], [-3.237, 1.121, 12.095], [-2.158, 4.485, 12.095], [-6.473, 2.242, 12.095], [-5.394, 0.0, 12.095], [-4.316, 3.364, 12.095], [-8.631, 1.121, 12.095], [-7.552, 4.485, 12.095], [-11.868, 2.242, 12.095], [-10.789, 0.0, 12.095], [-9.71, 3.364, 12.095], [-14.026, 1.121, 12.095], [-12.947, 4.485, 12.095], [-0.539, 3.924, 10.366], [-15.644, 1.682, 10.366], [-14.565, 5.046, 10.366], [-2.697, 2.803, 10.366], [-1.618, 0.561, 10.366], [-5.934, 3.924, 10.366], [-4.855, 1.682, 10.366], [-3.776, 5.046, 10.366], [-8.092, 2.803, 10.366], [-7.013, 0.561, 10.366], [-11.328, 3.924, 10.366], [-10.249, 1.682, 10.366], [-9.17, 5.046, 10.366], [-13.486, 2.803, 10.366], [-12.407, 0.561, 10.366], [0.0, 0.0, 8.619], [-15.104, 3.364, 8.619], [-14.026, 1.121, 8.619], [-2.158, 4.485, 8.619], [-1.079, 2.242, 8.619], [-5.394, 0.0, 8.619], [-4.316, 3.364, 8.619], [-3.237, 1.121, 8.619], [-7.552, 4.485, 8.619], [-6.473, 2.242, 8.619], [-10.789, 0.0, 8.619], [-9.71, 3.364, 8.619], [-8.631, 1.121, 8.619], [-12.947, 4.485, 8.619], [-11.868, 2.242, 8.619], [-15.644, 1.682, 6.956], [-14.565, 5.046, 6.956], [-13.486, 2.803, 6.956], [-1.618, 0.561, 6.956], [-0.539, 3.924, 6.956], [-4.855, 1.682, 6.956], [-3.776, 5.046, 6.956], [-2.697, 2.803, 6.956], [-7.013, 0.561, 6.956], [-5.934, 3.924, 6.956], [-10.249, 1.682, 6.956], [-9.17, 5.046, 6.956], [-8.092, 2.803, 6.956], [-12.407, 0.561, 6.956], [-11.328, 3.924, 6.956]]}}], "notes_on_the_results": {"notes": ["the sheet is polar, so its ionisation energy and affinity are those of the side that faces the contact; on the free sheet's far side the vacuum level differs from that side's by +0.74 eV, in r²SCAN", "the sheet is chemically bound, by over 1 J/m², so mixed states may lie in its gap, and the barriers only say where the free sheet's edges would lie"]}, "run_times": ["starting structure from the learned potential PET-MAD, 2 runs (105 to 120 atoms): 48 to 54 s each on 16 vCPUs (AMD EPYC).", "r²SCAN+rVV10 relaxation in our DFT code, 2 runs (105 to 120 atoms): 1,805 to 4,163 s each on 60 vCPUs (AMD EPYC).", "r²SCAN+rVV10 single point in our DFT code, 2 runs (105 to 120 atoms): 2,293 to 16,119 s each on 60 vCPUs (AMD EPYC, Intel Xeon).", "r²SCAN+rVV10 single points on the whole and its two parts in our DFT code, 2 runs (105 to 120 atoms): 2,041 to 2,967 s each on 60 vCPUs (AMD EPYC)."]}